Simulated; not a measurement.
{"material": "amorphous Ga₂O₃", "defect": "Sb in place of Ga", "method": "These results are calculated by density functional theory, in the hybrid HSE06 unless a key names another functional. The film is modelled by 6 periodic cells, with no surface, which were chosen from 8 for a low energy and a wide gap. First the learned potential PET-MAD-S 1.6 quenched them from the melt at about 50 K/ps, with springs to keep hot anions from pairing. r²SCAN then aged each by keeping whichever of over 100 local disturbances lowered it, and r²SCAN+rVV10 relaxed it to zero stress. Plain r²SCAN then relaxed its atoms once more. Each site is a random Ga atom of a cell. The film only relaxes about the defect, and isn't melted or annealed with it, so an impurity that was there during growth may be bonded otherwise. Our plane-wave PAW DFT code relaxed each charge at fixed volume and spin, first in r²SCAN (500 eV) from distorted starts and from the neighbouring charges' structures, and then in HSE06 (450 eV) from the best of those, at the k-point (¼, ¼, ¼), with Γ too for the band edges. Spin–orbit coupling and zero-point motion are left out. Charged cells have Kumagai and Oba's correction, and vertical levels that of Gake et al., both in our own code, with the film's dielectric constants from perturbation theory in r²SCAN, at Γ in one to three of its cells.", "known_error": "In our tests, mostly on vacancies, H and main-group guests in oxides and nitrides, a site's thermodynamic level in HSE06 moved by 0.05 eV in VASP at the same structures (root mean square), by 0.2 in a cell four times as large, and by 0.2 with 60% more starts, which moved a mean of six sites by 0.1. Most hardly moved, and a few by 1 eV or more. Those starts moved HSE06's vertical levels by 0.4 eV, and formation energies in both HSE06 and r²SCAN by 0.2, apart from two sites in Si₃N₄. Where we compared them, HSE06's gaps of such cells lay from about 1.5 eV under measured ones (SiO₂ and AlN) to about 1 over (Nb₂O₅), so whether a level near an edge is in a real film's gap isn't settled.", "check_against_measurements": "In HSE06, eleven vertical levels in amorphous oxides were 0.9 eV from measured absorption, photoemission and detrapping energies (root mean square), which misses our bar of 0.6, though an absorption also has the attraction that these leave out. The error in a change was 1.2 eV, against 2.1 for predicting none. HSE06's thermodynamic levels in two silicate glasses failed against redox potentials in melts: under 80% of pairs were in order, and changes were worse than predicting none. A melt compensates each charge and these cells don't, and the errors follow the defect's charge, by about 1 eV for each unit.", "definitions": "A level is the Fermi level at which two relaxed charges are equal in energy, whatever barrier lies between them. A vertical level keeps the atoms of its first charge, and has no attraction between electron and hole. Each method's edges are its own highest filled and lowest empty levels of the same cell with nothing added. They can be tail states, and they and the film's own traps can lie on the miscoordinated atoms that a fast quench leaves. U is the level at which a charge gains an electron less that at which it loses one. It is given only at sites where every carrier is on or beside the defect, and the spin on the Sb changes in both steps with no bond between anions made or broken, so its mean needn't be the difference of the mean levels. A carrier counts as spread if under about half of it lies in a sphere of 15 atoms' volume. So small a cell can't hold a shallow, hydrogen-like state. A state with no unpaired electron is spin-restricted. Each method has its own state of each charge, which is the lowest that it found, except that one with a spread carrier has to be 0.7 eV lower to count, and one with a carrier trapped elsewhere 0.5 eV. Charges that weren't tried can be lower, as the film itself can trap further carriers. A bond is any contact within 0.45 Å of the covalent radii's sum that no third atom bridges at over 80°. Formation energies have the Fermi level at the method's own valence edge, and exchange atoms with rhombohedral Sb and α-Ga. They leave out what the glass itself gained, where undoing the defect shows a gain. If the Sb held all the change, its formal valence would be the charge plus 3. An atom's spin or share is that in its Voronoi cell.", "charges_tried": ["+2", "+1", "0", "−1"], "site": "1 of 6", "place_angstrom": [6.63, 9.51, 9.96], "bonds_of_the_Ga_that_was_there_in_r2scan": "O at 1.80, O at 1.85, O at 1.86, O at 1.94, O at 2.25 Å", "the_host_cells_atoms_by_number_of_bonds_in_r2scan": {"Ga": {"4": 16, "5": 20, "6": 6}, "O": {"2": 1, "3": 50, "4": 12}}, "structure_before_relaxing_made_from_the_r2scan_host": {"lattice_angstrom": [[11.111, 0.098, 0.059], [0.102, 10.433, 0.263], [0.052, 0.265, 10.515]], "positions_angstrom": {"Ga1": [1.2, 8.9, 10.68], "Ga2": [6.72, 6.31, 1.29], "Ga3": [4.69, 10.46, 4.02], "Ga4": [2.4, 1.36, 5.32], "Ga5": [0.75, 6.71, 3.29], "Ga6": [3.93, 7.1, 3.35], "Ga7": [7.64, 6.76, 4.57], "Ga8": [7.87, 10.58, 6.47], "Ga9": [4.87, 10.24, 7.3], "Ga10": [8.64, 5.41, 9.49], "Ga11": [9.61, 8.95, 4.11], "Ga12": [8.02, 1.93, 9.23], "Ga13": [0.39, 2.63, 6.72], "Ga14": [7.77, 4.08, 3.4], "Ga15": [0.97, 6.97, 7.98], "Ga16": [3.79, 9.96, 0.9], "Ga17": [10.51, 0.43, 1.22], "Ga18": [8.23, 3.24, 6.55], "Ga19": [3.12, 8.26, 6.11], "Ga20": [4.16, 3.68, 3.56], "Ga21": [2.59, 4.76, 1.36], "Ga22": [6.22, 7.37, 7.66], "Ga23": [4.3, 7.14, -0.04], "Ga24": [2.93, 4.66, 9.01], "Ga25": [0.08, 9.61, 6.34], "Ga26": [8.02, 1.29, 3.11], "Ga27": [6.53, 9.09, 2.54], "Ga28": [5.93, 2.19, 5.08], "Ga29": [11.17, 5.56, 0.23], "Ga30": [2.01, 1.66, 2.13], "Ga31": [10.14, 5.52, 5.84], "Ga32": [9.03, 7.78, 7.33], "Ga33": [10.0, 10.26, 9.36], "Ga34": [2.04, 0.91, 8.44], "Ga35": [4.84, 1.81, 9.4], "Ga36": [2.34, 5.07, 5.67], "Ga37": [6.11, 4.3, 9.17], "Ga38": [0.19, 2.93, 9.98], "Ga39": [1.76, 9.59, 3.54], "Ga40": [5.45, 4.99, 6.27], "Ga41": [9.3, 7.79, 1.32], "O42": [0.67, 5.65, 4.84], "O43": [8.42, 4.74, 5.06], "O44": [9.87, 1.63, 9.94], "O45": [1.35, 1.06, 3.73], "O46": [4.57, 8.45, 7.22], "O47": [9.44, 6.3, 0.33], "O48": [6.98, 5.29, 10.53], "O49": [6.32, 3.35, 6.48], "O50": [10.19, 9.11, 7.94], "O51": [9.38, 10.47, 2.79], "O52": [3.31, 0.21, 2.27], "O53": [7.96, 6.62, 8.27], "O54": [5.05, 6.97, 1.65], "O55": [0.92, 10.22, 9.39], "O56": [5.86, 0.36, 5.68], "O57": [6.41, 2.52, 10.02], "O58": [6.35, 0.44, 2.95], "O59": [6.27, 6.57, 5.77], "O60": [1.62, 4.32, 10.32], "O61": [8.36, 1.51, 7.41], "O62": [7.78, 8.47, 3.81], "O63": [10.22, 7.58, 2.89], "O64": [8.16, 10.44, 9.82], "O65": [10.25, 4.5, 9.85], "O66": [0.38, 8.89, 4.62], "O67": [3.64, 5.74, 10.38], "O68": [8.52, 2.85, 2.34], "O69": [0.92, 5.52, 1.83], "O70": [4.03, 4.3, 5.38], "O71": [4.33, 3.49, 8.84], "O72": [3.28, 6.74, 5.17], "O73": [3.1, 8.75, 10.64], "O74": [2.18, 5.53, 7.55], "O75": [7.44, 8.9, 7.27], "O76": [5.54, 0.32, 8.58], "O77": [3.28, 0.93, 7.07], "O78": [2.23, 7.81, 2.95], "O79": [1.09, 9.78, 1.73], "O80": [7.93, 3.86, 8.5], "O81": [5.6, 9.77, 0.94], "O82": [10.49, 6.39, 7.51], "O83": [9.42, 10.05, 5.62], "O84": [0.97, 7.19, 9.83], "O85": [3.13, 3.08, 2.04], "O86": [3.21, 1.14, 9.99], "O87": [0.48, 1.89, 1.13], "O88": [9.24, 7.21, 5.5], "O89": [3.11, 9.82, 5.07], "O90": [5.81, 7.92, 9.49], "O91": [5.99, 3.47, 3.66], "O92": [4.11, 1.82, 4.41], "O93": [7.49, 8.07, 1.14], "O94": [7.46, 5.83, 2.9], "O95": [3.5, 5.32, 2.93], "O96": [1.15, 2.55, 8.43], "O97": [0.75, 0.82, 6.42], "O98": [10.28, 9.09, 0.47], "O99": [5.37, 5.64, 8.01], "O100": [1.76, 3.19, 5.65], "O101": [7.83, 1.84, 4.92], "O102": [1.56, 8.43, 7.06], "O103": [5.03, 8.63, 3.61], "O104": [10.06, 3.75, 6.6], "Sb105": [6.63, 9.51, 9.96]}}, "gap_in_hse06_ev": 3.86, "gap_in_r2scan_ev": 2.68, "levels": [{"charges": "+2/+1", "above_valence_edge_in_hse06_ev": 3.04, "below_conduction_edge_in_hse06_ev": 0.83, "above_valence_edge_in_r2scan_ev": 2.1}, {"charges": "+1/0", "above_valence_edge_in_hse06_ev": 2.13, "below_conduction_edge_in_hse06_ev": 1.74, "above_valence_edge_in_r2scan_ev": 1.26}, {"charges": "0/−1", "above_valence_edge_in_hse06_ev": null, "below_conduction_edge_in_hse06_ev": null, "notes_on_hse06": ["Here there is no value, as a carrier is spread over the cell at charge −1."]}, {"charges": "+2/0", "above_valence_edge_in_hse06_ev": 2.58, "below_conduction_edge_in_hse06_ev": 1.28, "above_valence_edge_in_r2scan_ev": 1.68}], "vertical_levels": [{"from_charge": "+1", "to_charge": "+2", "above_valence_edge_in_hse06_ev": 1.37, "below_conduction_edge_in_hse06_ev": 2.5}, {"from_charge": "+1", "to_charge": "0", "above_valence_edge_in_hse06_ev": 3.88, "below_conduction_edge_in_hse06_ev": -0.02, "notes_on_hse06": ["Here it lies within the conduction band."]}, {"from_charge": "0", "to_charge": "+1", "above_valence_edge_in_hse06_ev": 0.0, "below_conduction_edge_in_hse06_ev": 3.86}], "u_by_charge_in_hse06_ev": {"+1": -0.91}, "states_in_hse06": [{"charge": "+2", "unpaired_electrons": 0, "lowest_of_the_charges_tried_at_fermi_levels": "below 2.58 eV", "formation_energy_in_r2scan_ev": -0.89, "correction_included_in_hse06_ev": 0.86, "bonds_of_the_added_Sb": "O at 1.87, O at 1.92, O at 1.98, O at 1.98, O at 2.08, O at 2.19 Å", "unpaired_electrons_tried_in_either_method": [0], "starts": {"HSE06": 1, "r²SCAN": 8}, "largest_force_ev_per_angstrom": 0.041, "relaxed_positions_of_atoms_that_moved_over_0.15_angstrom": {"Ga12": [8.1, 2.12, 9.22], "Ga17": [10.56, 0.38, 1.36], "O62": [7.8, 8.33, 3.64], "O64": [8.2, 10.58, 9.95], "O75": [7.31, 9.07, 7.78], "O83": [9.26, 9.84, 5.76], "O93": [7.5, 8.07, 0.95], "Sb105": [6.74, 9.43, 9.75]}}, {"charge": "+1", "unpaired_electrons": 1, "carriers": "on or beside the defect", "formation_energy_in_r2scan_ev": 1.2, "correction_included_in_hse06_ev": 0.28, "bonds_of_the_added_Sb": "O at 1.95, O at 2.00, O at 2.01, O at 2.02, O at 2.36, O at 2.44 Å", "atoms_with_most_spin": [{"atom": "Sb105", "spin": 0.35}, {"atom": "O64", "spin": 0.17, "from_the_added_atom_angstrom": 1.9, "bonds": "Ga at 1.95, Sb at 1.95, Ga at 1.99 Å"}, {"atom": "O90", "spin": 0.14, "from_the_added_atom_angstrom": 2.0, "bonds": "Ga at 1.82, Ga at 1.99, Sb at 2.01 Å"}, {"atom": "O75", "spin": 0.11, "from_the_added_atom_angstrom": 2.4, "bonds": "Ga at 1.97, Ga at 2.01, Ga at 2.10, Sb at 2.44 Å"}], "other_minima": [{"uncorrected_energy_over_this_in_hse06_ev": 0.34, "unpaired_electrons": 1}], "unpaired_electrons_tried_in_either_method": [1], "starts": {"HSE06": 2, "r²SCAN": 12}, "largest_force_ev_per_angstrom": 0.037, "relaxed_positions_of_atoms_that_moved_over_0.15_angstrom": {"Ga12": [8.09, 2.15, 9.15], "Ga17": [10.61, 0.32, 1.43], "Ga33": [10.12, 10.43, 9.39], "O44": [9.95, 1.84, 9.52], "O61": [8.24, 1.59, 7.35], "O64": [8.26, 10.73, 10.02], "O75": [7.38, 9.02, 7.41], "O80": [7.92, 3.99, 8.42], "O81": [5.7, 9.71, 0.82], "O90": [5.61, 7.87, 9.42], "O96": [1.29, 2.65, 8.42], "Sb105": [6.85, 9.41, 9.77]}}, {"charge": "0", "unpaired_electrons": 0, "carriers": "on or beside the defect", "lowest_of_the_charges_tried_at_fermi_levels": "above 2.58 eV", "formation_energy_in_r2scan_ev": 2.46, "bonds_of_the_added_Sb": "O at 1.98, O at 2.02, O at 2.06, O at 2.36 Å", "unpaired_electrons_tried_in_either_method": [0, 2], "starts": {"HSE06": 1, "r²SCAN": 31}, "largest_force_ev_per_angstrom": 0.009, "relaxed_positions_of_atoms_that_moved_over_0.15_angstrom": {"Ga12": [8.3, 2.27, 9.17], "Ga13": [0.33, 2.58, 6.93], "Ga17": [10.37, 0.35, 1.22], "Ga24": [2.86, 4.47, 8.97], "Ga30": [1.92, 1.59, 2.03], "Ga33": [10.34, 10.59, 9.28], "Ga34": [2.26, 1.01, 8.49], "Ga35": [5.02, 1.85, 9.4], "Ga38": [0.3, 2.97, 9.83], "O44": [10.41, 2.04, 8.57], "O50": [10.2, 9.27, 8.0], "O53": [7.98, 6.78, 8.36], "O55": [1.12, 10.32, 9.45], "O57": [6.58, 2.58, 9.95], "O61": [8.11, 1.53, 7.45], "O64": [9.18, 11.46, 10.59], "O80": [7.99, 4.02, 8.42], "O81": [5.76, 9.75, 0.89], "O86": [3.42, 1.16, 10.01], "O87": [0.41, 1.76, 0.91], "O96": [1.65, 2.78, 8.43], "Sb105": [6.97, 9.47, 9.84]}}, {"charge": "−1", "unpaired_electrons": 1, "carriers": "some spread over the cell", "bonds_of_the_added_Sb": "O at 1.98, O at 2.02, O at 2.06, O at 2.36 Å", "atoms_with_most_spin": [{"atom": "Ga1", "spin": 0.02, "from_the_added_atom_angstrom": 5.5, "bonds": "O at 1.89, O at 1.91, O at 1.94, O at 1.95, O at 2.00 Å"}], "unpaired_electrons_tried_in_either_method": [1], "starts": {"HSE06": 2, "r²SCAN": 19}, "largest_force_ev_per_angstrom": 0.027, "relaxed_positions_of_atoms_that_moved_over_0.15_angstrom": {"Ga12": [8.3, 2.28, 9.18], "Ga13": [0.33, 2.59, 6.93], "Ga17": [10.36, 0.36, 1.23], "Ga24": [2.86, 4.46, 8.97], "Ga30": [1.92, 1.59, 2.02], "Ga33": [10.34, 10.59, 9.28], "Ga34": [2.26, 1.01, 8.5], "Ga35": [5.02, 1.85, 9.41], "Ga38": [0.29, 2.97, 9.83], "O44": [10.4, 2.05, 8.57], "O50": [10.2, 9.27, 8.01], "O53": [7.98, 6.79, 8.37], "O55": [1.12, 10.32, 9.46], "O57": [6.58, 2.59, 9.96], "O61": [8.1, 1.53, 7.45], "O64": [9.17, 11.46, 10.6], "O80": [7.99, 4.03, 8.42], "O81": [5.76, 9.76, 0.89], "O86": [3.42, 1.16, 10.01], "O87": [0.4, 1.77, 0.91], "O96": [1.65, 2.78, 8.43], "Sb105": [6.97, 9.48, 9.84]}}]}